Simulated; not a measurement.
{"formula": "RbCuZrS3", "space_group": "Cmcm", "property": "the gap and the moments in HISS, a hybrid with two range separations", "method": {"name": "a middle-range hybrid, starting from the crystal as relaxed in r²SCAN", "program": "dft", "run_in": "HISS", "in_general": "HISS has exact exchange only at middle range (Lucero et al., 2012). Spin–orbit coupling and zero-point motion are left out. Allowing for those, in our tests it usually beat HSE06 in main-group semiconductors above 1.5 eV (tetrahedral ones mostly within 0.3), copper and silver halides, and wide-gap ionic crystals, though there it stays too narrow. Narrower gaps were too wide, and transition-metal oxides' by up to 3 eV. The DFT code gives the levels and the moments, and our own scripts find the band edges among them.", "caveats": ["The authors of HISS fitted its three parameters partly to the band gaps of a small set of solids, and this crystal may have been among them."]}, "notes": ["The DFT code calculated the crystal as relaxed in r²SCAN, with no atom moved, in HISS, which has exact exchange only at middle range, on PBE: at most 36%, where two electrons are 0.8 Å apart, and none where they meet or are far apart."], "values": {"band_gap_by_HISS_in_eV": 1.87, "excess_of_the_least_direct_gap_over_the_band_gap_by_HISS_in_eV": 0.01}, "structure": {"cell": {"a": 3.767, "b": 14.742, "c": 9.83}, "sites": [["Rb", "4c", 0, 0.2571, 0.25], ["Cu", "4c", 0, 0.5345, 0.25], ["Zr", "4a", 0, 0, 0], ["S", "4c", 0, 0.9416, 0.25], ["S", "8f", 0, 0.3841, 0.553]], "relaxed_in": "r²SCAN", "starting_structure": "a calculated one from the Alexandria database"}, "notes_on_the_results": {"notes": ["Band gap (HISS): 1.87 eV, indirect, from Γ to the zone-boundary point k = (0, 1, 0). The least direct gap is 1.88 eV, at Γ. r²SCAN's own gap is 0.85 eV, and direct. Here k is in the reciprocal axes of the conventional cell."]}, "run_times": {"this_calculation": ["HISS single point with band energies (12 atoms, 81 k-points, bands at 5 k-points): 3.5 min on 16 vCPUs (AMD EPYC)."]}}